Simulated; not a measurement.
{"formula": "RbTl2NpCl8", "space_group": "P2/m", "property": "electric field gradients and quadrupole couplings", "method": {"name": "r²SCAN+rVV10", "program": "dft", "known_error": "In our tests on 74 crystals, none a known magnet or with a U, 83 quadrupole couplings lay typically 10% from the measured ones, but small ones can be far off, and in four salts with nearly degenerate d orbitals Fe's Mössbauer splittings were mostly 1.6 to 3 times too large."}, "notes": ["The gradients are for atoms at rest. Vzz is the tensor's principal value of largest size. A coupling is the size of eQVzz/h, for the isotope's tabulated quadrupole moment Q (Stone, IAEA, INDC(NDS)-0833, 2021). A site's number counts its element's sites in the structure's order.", "Spin–orbit coupling is left out, which can move the gradients at and beside Tl and Np. In our tests it moved some heavy elements' by next to nothing, and Bi's in Bi₂Se₃ by over half.", "We haven't compared a gradient at Tl with measurement, so the known error doesn't cover it.", "The gradients are those of the magnetic state, whose order, uneven filling of the orbitals or slight distortion can give a site a gradient or an asymmetry that the structure's symmetry forbids. Where it makes a site's atoms differ, the largest is given. An NQR line leaves out the hyperfine field of that order, which would split it.", "The remaining notes are on the crystal's structure and ground state.", "A partly filled 5f shell has several states in r²SCAN, and a calculation can end in one that is up to 0.1 eV per atom above the lowest, with another gap and another ranking of the magnetic orders.", "The ground state's moments on neptunium are the spins alone, without the orbital moments that spin–orbit coupling brings. The real moments on neptunium, and their order, may be quite different, or they may vanish.", "r²SCAN+rVV10 can give a metal moments that are too large, or that the real one lacks, and can choose the wrong order."], "caution": "Some of these results are doubtful; see the notes after them.", "values": {"sites": {"Rb": {"Vzz_1e21_V_per_m2": 1.91, "asymmetry": 0.62, "isotope": "87Rb", "quadrupole_coupling_size_MHz": 6.17, "highest_NQR_line_MHz": 3.28}, "Tl": {"Vzz_1e21_V_per_m2": -12.3, "asymmetry": 0.78}, "Np": {"Vzz_1e21_V_per_m2": null}, "Cl1": {"Vzz_1e21_V_per_m2": 12.7, "asymmetry": 0.11, "Vzz_axis": "along b", "isotope": "35Cl", "quadrupole_coupling_size_MHz": 25.2, "highest_NQR_line_MHz": 12.6}, "Cl2": {"Vzz_1e21_V_per_m2": -3.9, "asymmetry": 0.62, "Vzz_axis": "at 79° to its shortest bond (to Np)", "isotope": "35Cl", "quadrupole_coupling_size_MHz": 7.7, "highest_NQR_line_MHz": 4.09}, "Cl3": {"Vzz_1e21_V_per_m2": 4.33, "asymmetry": 0.75, "Vzz_axis": "at 15° to its shortest bond (to Np)", "isotope": "35Cl", "quadrupole_coupling_size_MHz": 8.55, "highest_NQR_line_MHz": 4.66}}}, "structure": {"cell": {"a": 5.797, "b": 9.474, "c": 7.16, "beta": 109.31}, "sites": [["Rb", "1a", 0, 0, 0], ["Tl", "2l", 0.5, 0.2361, 0.5], ["Np", "1b", 0, 0.5, 0], ["Cl", "2m", 0.5824, 0, 0.2815], ["Cl", "2n", 0.4547, 0.5, 0.2236], ["Cl", "4o", 0.0432, 0.2977, 0.7663]], "relaxed_in": "r²SCAN+rVV10", "starting_structure": "a calculated one from the Alexandria database"}, "ground_state": {"method": "r²SCAN+rVV10", "program": "dft", "energy_above_hull_meV_per_atom": 110, "magnetic_order": "ferromagnetic", "kind_of_order_is_decided_in_this_method": false}, "notes_on_the_results": {"notes": ["In 10²¹ V/m², Vzz comes out as +22.4 (asymmetry 0.25) at Np. That isn't given as a value, since the f shell may be partly filled, and this calculation can't be relied on for which of its orbitals are filled.", "By Löwdin's projections, Cl1's p orbital along the axis of Vzz holds 1.65 electrons, and the two across it 1.90 each on average; Cl2's p orbital along the axis of Vzz holds 1.82 electrons, and the two across it 1.74 each on average; Cl3's p orbital along the axis of Vzz holds 1.72 electrons, and the two across it 1.83 each on average. These counts move charge from anions to cations, so they compare only between sites with like neighbours, and to about 0.03 electron. In our tests such counts followed large changes of a gradient, but not always those of about 10%.", "At Rb and Tl, a coarser mesh of k-points may change the gradient by up to a quarter, or by 0.04 × 10²¹ V/m² where it is small.", "The remaining notes are on the crystal's structure and ground state.", "The crystal's relaxation moved far from the starting structure.", "The crystal's strongest bonds, judged by their lengths, formed layers before its relaxation, and now form a three-dimensional network.", "The magnetic order is undecided, since the lowest states are too close to rank with confidence.", "r²SCAN puts the filled 5f levels of neptunium too high and the empty ones too low, which can close a gap, and then makes its magnetic order unreliable. Such salts are usually insulators, so the real crystal may well have a gap."]}, "run_times": {"this_property": ["r²SCAN+rVV10 single point with electric field gradients, 2 runs (12 atoms, spin-polarised): 3.5 min (252 k-points) and 15 min (504 k-points) on 16 vCPUs (Intel Xeon).", "r²SCAN+rVV10 single point (12 atoms, 252 k-points, spin-polarised): 10 min on 16 vCPUs (Intel Xeon).", "Together these used 7.5 vCPU-hours."]}}